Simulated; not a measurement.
{"formula": "LaB5O9", "space_group": "P2_1/c", "property": "elastic stiffness", "method": {"name": "r²SCAN, from the stresses under strains of about 1% with the atoms relaxed, at 0 K", "program": "dft", "known_error": "In our tests of r²SCAN on semiconductors and insulators without moments, the bulk modulus was typically 6% from the measured one (167 crystals), and the shear modulus 4%, mostly too high (57)."}, "notes": ["The constants are the independent ones, in Voigt's notation, with x along a and y in the plane of a and b.", "The first three moduli are a polycrystal's, as Hill's means of Reuss's and Voigt's bounds, and they give the sound speeds and the Debye temperature. The hydrostatic bulk modulus is a single crystal's, in the limit of zero pressure. The minimum conductivity is Cahill's estimate of what vibrations alone would carry in the same solid fully disordered, at high temperature, and isn't the crystal's.", "An elastically stable crystal can still have unstable vibrations.", "The remaining notes are on the crystal's structure and ground state.", "The gap in r²SCAN is typically 20 to 30% too narrow, by our tests."], "values": {"bulk_modulus_GPa": 96.3, "shear_modulus_GPa": 56.0, "young_modulus_GPa": 141, "poisson_ratio": 0.26, "elastically_stable": true, "elastic_constants_GPa": {"C11": 256, "C12": 65.2, "C13": 39.9, "C22": 150, "C23": 56.6, "C33": 158, "C44": 64.2, "C55": 46.2, "C66": 50.3, "C15": 19.5, "C25": 5.4, "C35": -5.3, "C46": 14.2}, "density_g_per_cm3": 3.75, "hydrostatic_bulk_modulus_GPa": 94.1, "bulk_modulus_bounds_GPa": [94.1, 98.6], "shear_modulus_bounds_GPa": [53.0, 58.9], "universal_anisotropy_index": 0.61, "bulk_over_shear_modulus": 1.72, "young_moduli_along_x_y_z_GPa": [219, 119, 134], "linear_compressibilities_along_x_y_z_per_TPa": [2.27, 4.12, 4.24], "longitudinal_sound_speed_km_per_s": 6.75, "transverse_sound_speed_km_per_s": 3.86, "mean_sound_speed_km_per_s": 4.29, "debye_temperature_K": 594, "minimum_lattice_thermal_conductivity_W_per_m_K": 1.7}, "structure": {"cell": {"a": 6.45, "b": 11.719, "c": 8.182, "beta": 105.12}, "sites": [["La", "4e", 0.2494, 0.1742, 0.3582], ["B", "4e", 0.1457, 0.0351, 0.7447], ["B", "4e", 0.1886, 0.6299, 0.9083], ["B", "4e", 0.2262, 0.7482, 0.1695], ["B", "4e", 0.2889, 0.0539, 0.0446], ["B", "4e", 0.4821, 0.5983, 0.7738], ["O", "4e", 0.0674, 0.5254, 0.8386], ["O", "4e", 0.1115, 0.7222, 0.7823], ["O", "4e", 0.1379, 0.6601, 0.0659], ["O", "4e", 0.2194, 0.5137, 0.4025], ["O", "4e", 0.2402, 0.1663, 0.0466], ["O", "4e", 0.2792, 0.0999, 0.6758], ["O", "4e", 0.4011, 0.0095, 0.1973], ["O", "4e", 0.4127, 0.699, 0.6629], ["O", "4e", 0.4161, 0.6127, 0.9302]], "relaxed_in": "r²SCAN", "starting_structure": "a measured one from the Crystallography Open Database"}, "ground_state": {"method": "r²SCAN", "program": "dft", "energy_above_hull_meV_per_atom": 0, "magnetic_order": "none"}, "run_times": {"this_property": ["r²SCAN relaxation in a fixed cell for the elastic constants, 9 runs (60 atoms, 40 k-points): from 24 s (3 steps) to 1.7 min (6 steps) on 16 vCPUs (AMD EPYC), summing to 10 min."]}}